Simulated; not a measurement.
{"formula": "CuMn2F9", "space_group": "P-3m1", "property": "phonon spectrum", "method": {"name": "harmonic phonons by finite displacements in r²SCAN+U", "program": "Our DFT code for the forces and phonopy 4.13 for the interpolation, with our own scripts for the force constants and sums", "known_error": "In our tests of r²SCAN, 11 of 136 crystals with a measured structure had an imaginary mode, and in 7 crystals whose lowest mode was at 20i to 73i cm⁻¹, VASP's lay within 9 cm⁻¹ of it."}, "notes": ["The force constants are from frozen waves at 4 distinct wavevectors, on a superlattice that is at least 10 Å across.", "The electrons are smeared by 0.15 eV, which weakens any anomaly that comes from the Fermi surface.", "The zone's boundary is listed only where a wave doubles the cell.", "The forces are those of its calculated ferrimagnetic order at 0 K.", "r²SCAN can invent an imaginary mode in a magnetic metal: in our test it gave a stable ferromagnet (hcp Co) a large one, in two programs.", "The k-points can move a metal's low modes far: in our tests a denser mesh raised one by half in one metal, and made a large imaginary one real in another.", "The dispersion's lines are in the reciprocal axes of the conventional cell, and run from Γ up to the wave that doubles the primitive cell. A point with * is interpolated, which is least sure for the lowest branches, and can make a real mode imaginary.", "A negative frequency is an imaginary one.", "The remaining notes are on the crystal's structure and ground state.", "r²SCAN+U can choose the wrong magnetic order, or give one to a crystal that really has none."], "caution": "Some of these results are doubtful; see the notes after them.", "values": {"has_imaginary_modes": true, "most_imaginary_frequency_cm-1": -100, "most_imaginary_at": "Γ", "highest_frequency_cm-1": 593, "optical_frequencies_at_gamma_cm-1": [-100, -100, 66, 76, 76, 84, 84, 87, 166, 185, 185, 188, 222, 222, 232, 232, 232, 237, 261, 262, 262, 265, 265, 314, 314, 323, 351, 417, 417, 534, 566, 566, 571], "frequencies_at_zone_boundary_cm-1": {"A": [-58, -58, -58, 93, 93, 98, 98, 137, 140, 154, 178, 191, 191, 198, 198, 235, 235, 257, 257, 262, 270, 272, 272, 301, 301, 304, 342, 342, 363, 371, 478, 478, 510, 511, 511, 593], "M": [-57, 48, 104, 108, 114, 127, 150, 151, 164, 168, 174, 174, 179, 191, 197, 207, 215, 220, 225, 233, 239, 248, 267, 276, 283, 322, 323, 331, 353, 366, 452, 494, 506, 513, 564, 575], "L": [-24, 74, 74, 80, 95, 96, 117, 136, 150, 164, 175, 178, 187, 189, 203, 208, 218, 220, 220, 230, 236, 243, 246, 261, 283, 286, 313, 323, 341, 374, 432, 465, 510, 557, 564, 568]}, "dispersion_cm-1": {"(ζ, 0, 0)": {"ζ = 0": [-100, -100, 0, 0, 0, 66, 76, 76, 84, 84, 87, 166, 185, 185, 188, 222, 222, 232, 232, 232, 237, 261, 261, 261, 265, 265, 314, 314, 323, 351, 417, 417, 534, 566, 566, 571], "ζ = 1/4*": [-81, -26, 54, 61, 86, 95, 108, 120, 121, 124, 149, 175, 188, 196, 201, 213, 225, 226, 227, 237, 249, 253, 254, 268, 279, 286, 303, 328, 340, 360, 446, 479, 494, 542, 548, 584], "ζ = 1/2": [-57, 48, 104, 108, 114, 127, 150, 151, 164, 168, 174, 174, 179, 191, 197, 207, 215, 220, 225, 233, 239, 248, 267, 276, 283, 322, 323, 331, 353, 366, 452, 494, 506, 513, 564, 575]}, "(ζ, ζ, 0)": {"ζ = 0": [-100, -100, 0, 0, 0, 66, 76, 76, 84, 84, 87, 166, 185, 185, 188, 222, 222, 232, 232, 232, 237, 261, 261, 261, 265, 265, 314, 314, 323, 351, 417, 417, 534, 566, 566, 571], "ζ = 1/3*": [70, 73, 73, 90, 90, 92, 163, 170, 170, 179, 180, 180, 181, 189, 189, 211, 211, 219, 249, 250, 251, 251, 279, 279, 310, 310, 323, 341, 341, 354, 443, 443, 528, 559, 561, 561], "ζ = 1/2": [-57, 48, 104, 108, 114, 127, 150, 151, 164, 168, 174, 174, 179, 191, 197, 207, 215, 220, 225, 233, 239, 248, 267, 276, 283, 322, 323, 331, 353, 366, 452, 494, 506, 513, 564, 575]}, "(0, 0, ζ)": {"ζ = 0": [-100, -100, 0, 0, 0, 66, 76, 76, 84, 84, 87, 166, 185, 185, 188, 222, 222, 232, 232, 232, 237, 261, 261, 261, 265, 265, 314, 314, 323, 351, 417, 417, 534, 566, 566, 571], "ζ = 1/4*": [-30, -25, -25, 62, 62, 80, 80, 84, 119, 178, 178, 184, 191, 194, 194, 213, 213, 235, 235, 244, 266, 267, 267, 277, 277, 280, 318, 329, 329, 364, 435, 435, 526, 550, 550, 582], "ζ = 1/2": [-58, -58, -58, 93, 93, 98, 98, 137, 140, 154, 178, 191, 191, 198, 198, 235, 235, 257, 257, 262, 270, 272, 272, 301, 301, 304, 342, 342, 363, 371, 478, 478, 510, 511, 511, 593]}}, "density_of_states": {"bin_width_cm-1": 40, "percent_of_modes": [1, 5, 10, 8, 13, 17, 11, 7, 8, 1, 1, 4, 3, 5, 4], "percent_imaginary": 2.1}, "mean_frequency_cm-1": null, "zero_point_energy_meV_per_atom": null, "vibrational_entropy_J_per_K_mol_atoms": null, "isochoric_heat_capacity_J_per_K_mol_atoms": null}, "structure": {"cell": {"a": 5.357, "c": 6.574}, "sites": [["Cu", "1a", 0, 0, 0], ["Mn", "2d", "1/3", "2/3", 0.3303], ["F", "3f", 0.5, 0, 0.5], ["F", "6i", 0.1693, 0.8307, 0.1725]], "relaxed_in": "r²SCAN+U (U = 1.7 eV on Mn)", "starting_structure": "a calculated one, made by putting other elements into a structure from the Materials Project or the Crystallography Open Database and relaxing it with the learned potential PET-OMat"}, "ground_state": {"method": "r²SCAN+U", "program": "our DFT code", "energy_above_hull_meV_per_atom": 33, "magnetic_order": "ferrimagnetic"}, "notes_on_the_results": {"notes": ["The imaginary modes weren't calculated again with more k-points, although too few can make one where the bands are steep.", "There are imaginary modes at 4 of the 4 wavevectors that were calculated. The lowest calculated mode is 100i cm⁻¹ at Γ. It has 99% of its kinetic energy on F, and moves the atoms mostly perpendicular to c. F moves furthest. So the crystal, as calculated, would distort at 0 K, unless zero-point motion prevents it. Heat can make such a structure stable, which harmonic phonons can't show.", "The sums over the modes don't count as values, since they need every mode to be real. With every imaginary mode, which is 2.1% of all, taken as a real one of the same size, the sums over the zone give a mean frequency of 253 cm⁻¹, a zero-point energy of 47.1 meV per atom, and at 298 K an entropy of 26.6 and a heat capacity of 21.6 J/(K·mol of atoms). The lowest gap in the spectrum runs from 374 to 417 cm⁻¹.", "It's calculated as a metal, without LO–TO splitting, so if the real crystal has a gap, the top of each band of modes may be too low.", "The remaining notes are on the crystal's structure and ground state.", "The gap depends on the magnetic order: on the k-points of the final runs in r²SCAN+U, an order with opposed spins at +15.5 meV per Cu or Mn atom has a gap of about 0.3 eV, where the given order has none.", "The crystal comes out as a metal with its U, which suits insulators: a U favours moments, and an order of charges or orbitals that would open a gap can be missed."]}, "run_times": {"this_property": ["Our DFT code, r²SCAN+U single point, 41 runs (spin-polarised): from 15 s (12 atoms, 8×8×8 k-mesh) to 3.5 min (24 atoms, 256 k-points) on 16 vCPUs, summing to 61 min.", "phonopy, phonon spectrum and thermal properties from given force constants (12 atoms): 2 s on 4 vCPUs (AMD EPYC).", "phonopy, phonon density of states from given force constants (12 atoms): 2 s on 4 vCPUs (AMD EPYC).", "phonopy, phonon dispersion from given force constants (12 atoms): 2 s on 4 vCPUs (AMD EPYC).", "Together these used 16 vCPU-hours."]}}